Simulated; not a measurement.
{"film": "amorphous In–Ga–Zn oxide (In:Ga:Zn = 5:1:6)", "defect": "one H in an oxygen vacancy", "series": "Single H atoms in oxygen vacancies in amorphous In–Ga–Zn oxide (In:Ga:Zn = 5:1:6), from site to site", "method": "Plane-wave PAW DFT in our DFT code, at the one k-point (¼, ¼, ¼) and at the film's own fixed lattice. r²SCAN found the structures, with the middle of a smooth cutoff at 330 eV in the searches and then at 540 eV. HSE06, DD-PBE0 and HISS are single points at those structures, at 510 eV. DD-PBE0 has 1/ε∞ = 0.256 of exact exchange, by the film's calculated ε∞, and HISS is a double range-separated hybrid. An even number of electrons was relaxed without spin, and then tested for a lower magnetic state in r²SCAN, but in the hybrids only at saddles with a narrow gap. \"HSE06, relaxed\" is no single point, but has each structure converged again in HSE06. At each charge DFT relaxed starting structures about the site, and for a full shell that stayed there a learned potential proposed more. The lowest form at the site was taken, which needn't be the lowest in the cell. Where hops were searched, it then settled, step by step, into any lower minimum that it reaches with its electrons kept, either over less than 0.2 eV or, if that minimum is no hop away, by a way no higher than its lowest hop. Values are for the settled form unless they say otherwise. Only forms with the H on metal were searched, and a hydroxyl beside trapped electrons may lie lower. Further electrons count as the defect's if a metal within 4.2 Å of the H has a good share of them, so their trap may be a new bond beside it. Some starts at −1 moved metals or an O by 1 to 3 Å to make room for one, and how fast such a form arises is unknown. The learned potential followed up only the first round of those starts, and only where that gave a new or lower form. A formation energy has the Fermi level at the conduction edge, counts O from ½O₂ and H from ½H₂ at rest, and has Kumagai and Oba's correction for a charge's images. A level (q/q′) is the Fermi level at which those charges tie. Levels are counted from the same method's conduction edge in the perfect cell, with its atoms at rest, so a negative one is in the gap and a positive one in the band. That edge is at Γ, from a 2×2×2 mesh. Electrons that spread over more than a quarter of the atoms are the band's, and give no value. Atoms' shares and charges, lengths and harmonic wavenumbers are r²SCAN's. A free energy adds the ideal gas and three modes for each atom that comes or goes, and no other change in the film's vibrations or edges. To see whether the glass itself had relaxed, each full shell's form was undone, with any missing O put back in the best of up to 25 holes. A form one hop away wasn't, and may include such a gain. It's the end of one of the lowest few hops, and others may end lower. In, Ga and Zn count as bonded to O within 2.65, 2.35 and 2.5 Å, and to H within 2.45, 2.2 and 2.25. A bond to O is broken or made if it passes that by 0.15 Å on both sides. Coordinates are in Å from the O, the vacant site, the H or the middle of two H.", "film's_making": "The film is modelled by 7 cubic, periodic and stoichiometric cells of 162 atoms, with no surface and no hydrogen of their own. A learned potential cooled each from a melt, at 10 K/ps from 1,900 to 700 K, at no pressure. 1 more of this film's cells was dropped for beginning to crystallise. r²SCAN relaxed the cells to zero pressure, though a cube keeps a shear stress of about 1 GPa, and aged them: it put a vacancy (neutral, and +2) or a proton at each O, or a hydride beside each metal atom, relaxed, undid that and relaxed again, and kept any form that was over 0.04 eV lower with no O–O or metal–metal bond. A wider search can still find lower ones. A sputtered or ALD film isn't made so, and its structure may differ.", "known_errors": "At 34 sites r²SCAN's search was repeated with twice the effort and another seed. Of their 60 forms, 49 kept their energy within 0.05 eV. Seven came out lower, by up to 0.4 eV (about 30% of r²SCAN's gap), and four higher, by up to 0.75. Forms in five compositions were relaxed again in cells eight times as large, in r²SCAN at the lower cutoff and with no new search. Some bare vacancies then gave their electrons to the band, and fell by 0.4 to 1.5 eV (30% of r²SCAN's gap or more), so the small cell can hold forms that a film wouldn't. They were all three neutral ones whose filled level lay within 0.3 eV of the conduction edge, three of 13 from there to 0.7, and seven of nine at +1 within 0.6, but none of 13 deeper forms. With electrons kept at the defect, 39 levels moved by 0.05 eV (root mean square; 4% of that gap), and 81 formation energies by 0.06, but 20 others, in which more than five atoms move over 0.5 Å, by 0.18 (15%). At the same structures, 16 r²SCAN levels differed in VASP by 0.04 eV, and 40 formation energies by 0.07 (root mean squares; 3 and 5% of the gap). From each method's conduction edge, 29 levels lay on average 0.57 eV higher in r²SCAN than in the RPA with G₀W₀'s edge, and 0.40 higher in HSE06 (19 and 14% of G₀W₀'s gap). DD-PBE0's and HISS's differed from the RPA's by 2 and 5% of it (root mean squares), though their gaps are 17% wider. Those tests were made before starts that rearrange the film were added at −1. With about twice the starts, that form's energy then stayed within 0.05 eV at 11 of 16 sites, fell at two, by up to 0.7 eV (about half of r²SCAN's gap), and rose at three, by up to 0.5. In cells eight times as large, 20 forms with two electrons trapped beside one H were relaxed again too. Five of the nine whose filled level lay over r²SCAN's conduction edge or within 0.3 eV of it gave them to the band, but none of 11 deeper ones. With their electrons kept, their levels moved by 0.05 eV (root mean square; 3% of r²SCAN's gap). ", "lab_check": "We found no measured thermodynamic level or formation energy of this defect in an amorphous film, so those and their trends with composition are unchecked. In crystalline ZnO, r²SCAN makes H on an O site a shallow donor, as is observed. Five of hydrogen's harmonic wavenumbers in crystalline ZnO and In₂O₃ were 5.3% from measured ones in r²SCAN (root mean square, with the stretches' anharmonicity taken out), which just misses our bar of 5%. This defect's two were 8% low and 5% high. HSE06's gap of amorphous InGaZnO₄ is 21% under measured ones, and DD-PBE0's and HISS's are 8 to 9% over.", "cell": {"atoms": "In30 Ga6 Zn36 O90", "side_Å": 12.75, "film's_density_g/cm³": 6.14}, "site": "cell 6, site 130 (InZn2), an O that was chosen at random, apart from its cell's others", "that_O_in_the_perfect_film": {"its_metals_(and_how_many_O_each_has)": "Zn at 1.90 Å (4 O), Zn at 1.93 Å (4 O), In at 2.09 Å (5 O)", "Bader_charge_e": -1.28, "electron's_potential_energy_over_the_mean_at_O_eV": 0.24, "atoms_within_3.5_Å_xyz": "O 0.00 0.00 0.00; Zn 0.08 1.88 0.27; Zn -1.73 -0.62 -0.58; In 1.47 -1.06 -1.03; Zn 0.47 -1.85 1.87; O -1.67 -2.16 0.87; O -1.19 -1.87 -1.92; O 1.15 -2.75 0.21; Zn -2.04 -0.71 2.17; O 1.00 2.12 2.02; O 1.53 2.61 -0.86; O -2.23 1.27 2.11; O -0.43 -0.68 3.23; O 1.68 -0.15 -2.90; O -1.40 3.10 -0.25; O 3.37 -0.69 -0.18; O -3.44 0.17 -0.29"}, "cell's_gap_eV": {"r²SCAN": 1.11, "HSE06": 2.22, "DD-PBE0": 2.97, "HISS": 3.1, "HSE06, relaxed": 2.29}, "calculated_static_permittivity_in_the_correction": 13.6, "charges": [{"charge": "+1", "starting_structures": "28", "hydrogen_is": "H on metal", "hydrogen": [{"nearest_O_Å": 2.649, "its_metals": "Zn at 1.64 Å (3 O), Zn at 1.74 Å (3 O)", "Bader_charge_e": -0.47}], "from_the_chosen_site_Å": 0.59, "film's_change": {"furthest_move": "O by 0.75 Å", "move_over_0.5_Å": "4 O and 1 Zn", "bonds_broken": "2 Zn–O", "bonds_made": "4 In–O and 3 Zn–O"}, "atoms_within_3.5_Å_xyz": "H 0.00 0.00 0.00; Zn 0.39 1.50 0.54; Zn -1.37 -0.98 -0.44; O -0.31 -2.10 -1.58; In 1.83 -1.74 -0.97; O -1.26 -2.37 1.05; O 1.88 2.23 -0.55; O -1.11 2.77 0.01; O 1.28 1.58 2.27; O -3.09 -0.15 -0.18; O -1.88 0.92 2.30; Zn -1.63 -1.03 2.45; Zn -2.62 1.60 0.62; Zn 2.49 0.95 -1.90; Zn 0.80 -2.33 2.19; O 3.31 -0.65 0.04; O 1.45 -3.12 0.53", "H's_wavenumbers_cm⁻¹": [1687, 720, 460], "formation_energy_eV": {"r²SCAN": 2.49, "HSE06": 2.45, "DD-PBE0": 2.79, "HISS": 3.01, "HSE06, relaxed": 2.5}, "of_which_the_images'_correction_in_r²SCAN_eV": 0.07, "to_add_for_a_free_energy_eV": {"for its H, against 0.05 bar of H₂": {"100 °C": 0.29}, "note": "Those two gases can't be in equilibrium together. In H₂, water sets a far lower potential for O, which wasn't calculated."}}, {"charge": "0", "starting_structures": "5, of which 4 gave electrons to the conduction band", "hydrogen_is": "H on metal", "hydrogen": [{"nearest_O_Å": 2.441, "its_metals": "Zn at 1.68 Å (4 O), Zn at 1.73 Å (4 O)", "Bader_charge_e": -0.42}], "trapped_electrons": {"of_the_highest_filled_level": "In with 5 O has 16% (and gains 0.32 e), In with 4 O has 11% (and gains 0.26 e)", "closest_of_those_metals": "In–In at 3.30 Å, against 3.36 in the perfect film"}, "has_settled_at_another_O_site": {"its_metals_(and_how_many_O_each_has)": "Zn at 2.01 Å (5 O), In at 2.13 Å (5 O), In at 2.15 Å (6 O), In at 2.55 Å (5 O)", "Bader_charge_e": -1.28, "electron's_potential_energy_over_the_mean_at_O_eV": -0.02}, "from_the_chosen_site_Å": 1.74, "film's_change": {"furthest_move": "O by 2.38 Å", "move_over_0.5_Å": "2 O and 1 In", "bonds_broken": "1 In–O", "bonds_made": "2 In–O and 2 Zn–O"}, "trapped_electrons'_Kohn–Sham_level_eV": {"r²SCAN": 0.12, "HSE06": -0.33, "DD-PBE0": -1.01, "HISS": -0.8, "HSE06, relaxed": -0.47}, "formation_energy_eV": {"r²SCAN": 4.88, "HSE06": 4.75, "DD-PBE0": 4.79, "HISS": 5.23, "HSE06, relaxed": 4.75}}, {"charge": "−1", "starting_structures": "80, of which 58 gave electrons to the conduction band and 4 trapped their charge elsewhere in the film", "hydrogen_is": "H on metal", "hydrogen": [{"nearest_O_Å": 2.6, "its_metals": "Zn at 1.61 Å (3 O), Zn at 1.68 Å (4 O)", "Bader_charge_e": -0.43}], "trapped_electrons": {"of_the_highest_filled_level": "In with 4 O has 18% (and gains 0.58 e), In with 4 O has 15% (and gains 0.49 e)", "closest_of_those_metals": "In–In at 3.01 Å, against 3.94 in the perfect film"}, "from_the_chosen_site_Å": 1.3, "film's_change": {"furthest_move": "O by 2.38 Å", "move_over_0.5_Å": "8 O, 4 In, 3 Zn and 1 Ga", "bonds_broken": "4 In–O, 1 Ga–O and 7 Zn–O", "bonds_made": "5 In–O, 1 Ga–O and 7 Zn–O"}, "atoms_within_3.5_Å_xyz": "H 0.00 0.00 0.00; Zn -1.00 -1.25 0.19; Zn 0.83 0.91 1.13; O -0.79 2.40 0.60; O 2.17 -0.65 1.62; Zn -2.21 1.18 1.22; O 2.15 1.81 -0.11; O -0.56 -2.59 -1.11; O -2.79 -0.54 0.42; O 2.21 -1.25 -1.89; Zn 2.70 0.56 -1.60; O -0.74 -2.63 1.67; O -1.48 0.45 2.93; O -2.28 1.05 -2.26; Zn 0.43 -2.05 -2.66; Zn -0.54 1.14 -3.19", "H's_wavenumbers_cm⁻¹": [1793, 879, 577], "trapped_electrons'_Kohn–Sham_level_eV": {"r²SCAN": -0.05, "HSE06": -0.6, "DD-PBE0": -1.29, "HISS": -1.06, "HSE06, relaxed": -0.75}, "formation_energy_eV": {"r²SCAN": 4.46, "HSE06": 3.88, "DD-PBE0": 3.58, "HISS": 3.81, "HSE06, relaxed": 3.84}, "of_which_the_images'_correction_in_r²SCAN_eV": 0.14, "to_add_for_a_free_energy_eV": {"note": "Those two gases can't be in equilibrium together. In H₂, water sets a far lower potential for O, which wasn't calculated."}}], "level_(+1/−1)_from_the_conduction_edge_eV": {"r²SCAN": 0.99, "HSE06": 0.71, "DD-PBE0": 0.39, "HISS": 0.4, "HSE06, relaxed": 0.67}, "stable_charge_at_the_conduction_edge,_before_any_hop": {"r²SCAN": "+1", "HSE06": "+1", "DD-PBE0": "+1", "HISS": "+1", "HSE06, relaxed": "+1"}, "those_methods_agree_on_it": true, "formation_energy_of_this_site's_vacancy_with_no_H,_before_any_settling_elsewhere,_by_charge_eV": {"+2": {"r²SCAN": 2.63, "HSE06": 2.79, "DD-PBE0": 3.46, "HISS": 3.8, "HSE06, relaxed": 2.9}, "0": {"r²SCAN": 3.31, "HSE06": 3.12, "DD-PBE0": 3.14, "HISS": 3.52, "HSE06, relaxed": 3.13}}, "energy_of_filling_it_from_H₂,_for_each_H,_with_electrons_at_the_conduction_edge_eV": {"from charge 0 to +1": {"r²SCAN": -0.82, "HSE06": -0.67, "DD-PBE0": -0.35, "HISS": -0.51, "HSE06, relaxed": -0.63}, "from charge +2 to +1": {"r²SCAN": -0.15, "HSE06": -0.34, "DD-PBE0": -0.67, "HISS": -0.79, "HSE06, relaxed": -0.4}}, "notes": ["At charge +1, the film doesn't go back once the defect is undone, but in r²SCAN stays 0.07 eV over where it began.", "At charge 0, in r²SCAN, HSE06 and relaxed HSE06, the highest filled level lies over the conduction edge or within 0.6 eV of it, so in a larger cell the band may take its electrons.", "At charge −1, in r²SCAN, the highest filled level lies over the conduction edge or within 0.3 eV of it, so in a larger cell the band may take its electrons.", "At charge −1, the film doesn't go back once the defect is undone, but in r²SCAN stays 0.09 eV over where it began."], "note_on_the_runs": "A run of rough relaxations has up to four, with the time of all and the steps of the longest.", "run_times": ["rough r²SCAN relaxations of a search, in our DFT code, 21 runs (162 atoms): 48 to 667 s each on 8 vCPUs (AMD EPYC).", "relaxations with a learned potential, and not DFT, 2 runs (162 atoms): 5 to 7 s each on one shared H100.", "rough r²SCAN relaxations of a search, in our DFT code, 29 runs (162 atoms): 183 to 2,003 s each on 4 vCPUs (AMD EPYC, Intel Xeon).", "r²SCAN relaxation and single point, in our DFT code, 6 runs (162 atoms): 148 to 266 s each on 8 vCPUs (AMD EPYC).", "single points in HSE06, DD-PBE0, HISS, with the search for lower states, in our DFT code, 2 runs (162 atoms): 43 to 60 s each on one H200.", "HSE06 relaxation and single point, in our DFT code, 2 runs (162 atoms): 21 to 27 s each on one H200.", "r²SCAN force constants by finite differences, in our DFT code, 3 runs (162 atoms): 156 to 230 s each on 8 vCPUs (AMD EPYC).", "single points in HSE06, DD-PBE0, HISS, with the search for lower states, in our DFT code, 2 runs (162 atoms): 60 to 169 s each on one H100.", "HSE06 relaxation and single point, in our DFT code, 2 runs (162 atoms): 28 to 62 s each on one H100.", "the molecule O₂ in each method, in our DFT code (2 atoms): 66 s on one H200.", "the molecule H₂ in each method, in our DFT code (2 atoms): 73 s on one H200.", "single points in r²SCAN, HSE06, DD-PBE0, HISS, with the search for lower states, in our DFT code (162 atoms): 116 s on one H200.", "single points in HSE06, with the search for lower states, in our DFT code (162 atoms): 39 s on one H200."]}